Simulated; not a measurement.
{"step": "CHCHCH* → C2H2* + CH*", "face": "Pt(111)", "about": "Part of a network of reactions for the thermal atomic layer deposition of Pt on itself. The slab was cut from the crystal at rev-vdW-DF2's lattice (a = 3.954 Å), and is 6.8 Å thick, with its lowest 50% of atoms held. In rev-vdW-DF2's tests of this slab with Cl, CO and an adatom, a finer k-mesh than the energies' moved an energy of adsorption by up to 0.02 eV (1.5%), a wider cell (where the site was the same) by 0.03 eV (1.7%), and more held layers by 0.04 eV (2.7%), where the percentages are of those energies' mean size.", "method": "Plane-wave PAW DFT in our DFT code. rev-vdW-DF2 made the structures and vibrations, from starts that learned potentials proposed, and r²SCAN+rVV10, optB88-vdW and RPBE are single points on those structures. optB88-vdW is close kin to rev-vdW-DF2, so their agreement shows little, and RPBE has no dispersion, so it binds large fragments too weakly. A star marks what is adsorbed. Each fragment is alone in its cell on a clean face, where a film that grows is crowded and rough. Energies are electronic, with no zero-point energy unless they say so. The slab is Pt76, with its lowest 38 atoms held, in a cell of 1.29 nm² by 22.5 Å, with a dipole correction. Its k-mesh is 2×2 shifted for structures and 3×3 shifted for energies, which are extrapolated from a Gaussian smearing of 0.2 eV. Each energy had a search for lower electronic states. rev-vdW-DF2's also tested for a magnet, and the other methods have spin only where it found one. Wavenumbers are with the slab held still, so by the reduced mass the stretch of a bond to one of its atoms is too low, by up to about half where that atom is much the lighter. Reactants and products are each at their lowest found, and apart, from runs that aren't among those timed here. Atoms count as bonded within 1.22 times the sum of their covalent radii plus 0.1 Å, and hollows of different stacking aren't told apart.", "search": "The learned potential PET-MAD began 18 scans and 40 guesses with the bonds half made, and refined the lowest, which it also tried at 24 other places. Another learned potential climbed from 32 copies of the lowest tops. DFT tried 3 of the lowest paths, and a lower one may exist. Moves between sites and conformers are taken to be faster than the step. One calculator jumped between all these structures, which is the likely cause of any warning on its trajectory's energy.", "known_errors": ["Against 15 barriers of small molecules on Ru, Rh, Ir and NiAl, derived from measurements (three are those of functionals that match molecular beams, one of them RPBE), the mean absolute error was 0.41 eV (46% of the mean size) in rev-vdW-DF2, 0.50 (55%) in r²SCAN+rVV10, 0.35 (39%) in optB88-vdW and 0.16 (18%) in RPBE. On average rev-vdW-DF2 put the 7 from the gas 0.56 eV (77%) too low, the 5 splittings on the surface 0.29 eV (31%) too low and the 3 recombinations 0.28 eV (22%) too high. In rev-vdW-DF2, 29 differences between them of over 0.2 eV (0.87 on average) were 58% off, and 86% had the right sign. So rev-vdW-DF2 missed our pass mark (0.2 eV and 25%, with differences under 50% off and 85% right in sign). RPBE met it. Trends between faces are barely tested. No measured case had a halogen, a precursor or a large ligand, or was on Mo or a silicide.", "A random 162 steps were searched again on PET-MAD alone, about three times as hard and from another seed. In rev-vdW-DF2 its top was over 0.1 eV lower (about 14% of a typical barrier) in 24, and that much higher in 11. Only 10 of the lower ones were converged saddles that lead to the products, and those were at most 0.5 eV lower.", "As a test of the program alone, VASP made r²SCAN+rVV10 single points on the same structures for 1099 steps of smaller fragments without spin. Its barriers differed from our DFT code's by a mean 0.004 eV (0.6% of their mean size), and by at most 0.03."], "outcome": "The top is a saddle that was converged on DFT's forces, with a negative curvature along its mode. DFT relaxations from its two sides gave the structures before and after it. Those could stop at 0.05 eV/Å, so either may be a shelf and no true minimum.", "top_above_the_reactants_eV": {"rev-vdW-DF2": 1.1, "r²SCAN+rVV10": 1.14, "optB88-vdW": 1.14, "RPBE": 1.13, "range": "0.04 eV, 4% of their mean size (0.04 eV without RPBE)"}, "reaction_energy_eV": {"rev-vdW-DF2": -0.44, "r²SCAN+rVV10": -0.55, "optB88-vdW": -0.41, "RPBE": -0.44, "range": "0.14 eV, 30% of their mean size (0.14 eV without RPBE)", "signs": "agree"}, "rates": {"about": "By transition-state theory, at kT/h over the highest in free energy of the top and the two sides, with no tunnelling, diffusion or count of equivalent paths. Where two fragments meet, a constant is per site, and is to be multiplied by both coverages. The adsorbate's atoms vibrate harmonically on a rigid slab, with imaginary modes and those under 50 cm⁻¹ raised to that, which understates the entropy of what is loosely bound.", "°C": [200, 300, 400], "forward": {"rev-vdW-DF2_zero_point_change_to_the_top_eV": -0.1, "rev-vdW-DF2_prefactor_over_the_top_at_300_°C_per_s": "1.2e+13", "log10_rate_constant_per_s": {"rev-vdW-DF2": [2.3, 4.3, 5.6], "r²SCAN+rVV10": [1.9, 3.9, 5.3], "optB88-vdW": [1.9, 3.9, 5.4], "RPBE": [2.0, 4.0, 5.4], "range": [0.4, 0.4, 0.3], "range_without_RPBE": [0.4, 0.4, 0.3]}}, "backward": {"rev-vdW-DF2_zero_point_change_to_the_top_eV": -0.04, "rev-vdW-DF2_prefactor_over_the_top_at_300_°C_per_s": "1.0e+13", "log10_rate_constant_per_s": {"rev-vdW-DF2": [-3.1, -0.2, 1.8], "r²SCAN+rVV10": [-4.7, -1.6, 0.6], "optB88-vdW": [-3.1, -0.2, 1.8], "RPBE": [-3.4, -0.5, 1.5], "range": [1.6, 1.4, 1.2], "range_without_RPBE": [1.6, 1.4, 1.2]}}}, "in_rev-vdW-DF2": {"apart": {"CHCHCH*": "C to 2 Pt (×2); C to 1 Pt", "CH*": "C to 3 Pt", "C2H2*": "C to 2 Pt (×2)"}, "along_the_path": {"before": {"eV_against_the_top_on_the_structures_mesh": -1.09, "parting_C3–C5_Å": 1.44, "bonded": "C to 2 Pt (×2); C to 1 Pt"}, "top": {"eV_against_the_top_on_the_structures_mesh": 0.0, "parting_C3–C5_Å": 1.95, "bonded": "C to 2 Pt; C to 1 Pt; C to 3 Pt"}, "after": {"eV_against_the_top_on_the_structures_mesh": -1.26, "parting_C3–C5_Å": 3.02, "bonded": "C to 2 Pt (×2); C to 3 Pt"}}, "at_the_top": {"bonds_to_the_slab_Å": {"C1–Pt(s)": [2.03, 2.23], "C3–Pt(s)": [2.03], "C5–Pt(s)": [1.99, 2.09, 2.15]}, "own_bonds_Å": {"C1–H2": 1.1, "C1–C3": 1.4, "C3–H4": 1.09, "C5–H6": 1.1}, "bader_charge_e": -0.22, "bader_charges_e": {"C1": -0.14, "H2": 0.08, "C3": -0.09, "H4": 0.08, "C5": -0.27, "H6": 0.11}, "work_function_eV": {"clean": 5.95, "with_it": 5.32}, "d_band_centre_of_the_bonded_atoms_when_clean_eV": -2.18, "largest_move_of_a_slab_atom_Å": 0.22, "wavenumbers_cm-1": "571i 217 270 353 448 494 530 613 704 729 807 914 1015 1145 1210 2989 3003 3048", "structure_Å": "C1 0.00 0.00 1.65; H2 0.22 0.68 2.48; C3 -0.70 -1.19 1.86; H4 -1.30 -1.40 2.75; C5 -0.02 -2.93 1.28; H6 -0.06 -3.31 2.31; Pt(s) -1.33 1.00 0.17; Pt(s) 1.28 -0.03 0.08; Pt(s) -1.26 -1.81 0.01; Pt(s) -0.72 -4.59 0.11; Pt(s) 1.58 -2.86 0.11"}}, "run_times": ["a search for a fragment's poses with the learned potential PET-MAD (82 atoms): 675 s on 16 vCPUs (Intel Xeon).", "a search for a step's saddles with the learned potential PET-MAD (82 atoms): 609 s on 16 vCPUs (Intel Xeon).", "rev-vdW-DF2 search for a saddle and its ends in our DFT code, with the learned potential PET-MAD choosing the steps (82 atoms): 1,206 s on 16 vCPUs (Intel Xeon).", "rev-vdW-DF2 relaxation of a slab in our DFT code (76 atoms): 85 s on 16 vCPUs (Intel Xeon).", "rev-vdW-DF2 single point on a slab in our DFT code, with a search for lower electronic states, 3 runs (76 to 82 atoms): 46 to 771 s each on 16 vCPUs (AMD EPYC, Intel Xeon).", "r²SCAN+rVV10 single point on a slab in our DFT code, with a search for lower electronic states, 2 runs (76 to 82 atoms): 208 to 243 s each on 16 vCPUs (AMD EPYC).", "optB88-vdW single point on a slab in our DFT code, with a search for lower electronic states, 2 runs (76 to 82 atoms): 71 to 90 s each on 16 vCPUs (AMD EPYC).", "RPBE single point on a slab in our DFT code, with a search for lower electronic states, 2 runs (76 to 82 atoms): 68 to 78 s each on 16 vCPUs (AMD EPYC, Intel Xeon).", "searches for saddles and their ends with a learned potential, and not DFT (82 atoms): 14 s on one shared H100.", "rev-vdW-DF2 force constants of an adsorbate by finite differences in our DFT code (82 atoms): 1,543 s on 16 vCPUs (Intel Xeon)."]}